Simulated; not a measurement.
{"film": "amorphous Ga₂O₃", "defect": "one or two trapped holes", "series": "Trapped holes in amorphous Ga₂O₃, from site to site", "method": "Plane-wave PAW DFT in our DFT code, at the one k-point (¼, ¼, ¼) and at the film's own fixed lattice. r²SCAN found the structures, with the middle of a smooth cutoff at 330 eV in the searches and then at 540 eV. HSE06, DD-PBE0 and HISS are single points at those structures, at 510 eV. DD-PBE0 has 1/ε∞ = 0.307 of exact exchange, by the film's calculated ε∞, and HISS is a double range-separated hybrid. An even number of electrons was relaxed without spin, and then tested for a lower magnetic state in r²SCAN, but not in the hybrids. \"HSE06, relaxed\" is no single point, but has each structure converged again in HSE06. At each charge DFT relaxed starting structures about the site. Where a first round of those gave a form of the wanted sort, with an even number of electrons, a learned potential proposed more. The lowest form of that sort was taken, which needn't be the lowest in the cell. Where hops were searched, it then settled, step by step, into any lower minimum that it reaches with its charge kept, either over less than 0.2 eV or, if that minimum is no hop away, by a way no higher than its lowest hop. The film wasn't annealed about it. No atom comes or goes, and charge 0 is the perfect film. At +2 two O are bonded, as a peroxide. The first starts lay within about 3.5 Å of the chosen O, and were followed wherever they relaxed to. At +1 one hole is trapped, within 4.2 Å of the chosen O, and may lie on other atoms. A single hole counts as trapped if two atoms have at least 0.45 of its spin in r²SCAN, by Hirshfeld's moments. r²SCAN tends to spread a hole, and to distort the film too little about it. It may find none where a hybrid would, and the hybrids' single points may bind one too weakly. That, or a missed form, would make the correlation energy U too low. So a hole was also relaxed in HSE06 directly, with the metals pushed back from one O near the defect, and the spin set there. It began from r²SCAN's lowest minimum, or from the form with no hole, and r²SCAN's starts may include its result. In \"HSE06, relaxed\", levels and comparisons between sites take the lower of the two forms, unless that hole went over 4.2 Å away. Where it's over 0.1 eV the lower, those comparisons leave out the other methods' values that involve this charge, as a film's means always do. They leave out those values in every method where HSE06's hole didn't stay at the defect, and r²SCAN's lies over 0.2 eV above one that spread or went elsewhere. A formation energy has the Fermi level at the same method's conduction edge and has Kumagai and Oba's correction for a charge's images. A level (q/q′) is the Fermi level at which those charges' lowest forms tie. Unless they say otherwise, levels are counted from the same method's conduction edge in the perfect cell, with its atoms at rest, so a positive one is in the band. The valence edge is that cell's highest filled level, and a level under it means that the holes would rather be in the band. Two charges' forms may lie at different places, and what is calculated from both then includes the energy of that move. The edges are from a 2×2×2 mesh through Γ. Electrons that spread over more than a quarter of the atoms are the band's, and give no value. Atoms' charges and spins, lengths and harmonic wavenumbers are r²SCAN's, the last with all but the defect's own atoms held. A free energy adds the ideal gases, those atoms' modes and an O₂'s spin states, less the chosen O's three modes for each O of the film that those atoms include or replace, and no other change in the film's vibrations or edges. To see whether the glass itself had relaxed, each of r²SCAN's forms was undone and relaxed, which can miss a gain. A form one hop away wasn't, and may include one. It's the end of a hop that was recorded, and others may end lower. In, Ga and Zn count as bonded to O, F or N within 2.65, 2.35 and 2.5 Å, and to Cl within 0.35 more. Two anions are bonded within 2.1 Å, or 2.3 with Cl. A metal's count of O leaves out an added O₂. Its bond to O is broken or made if it passes that length by 0.15 Å on both sides. Coordinates are in Å from the middle of the defect's anions, or from the O that has most of a lone hole, as are a form's distances to the chosen site and to other forms. The film's change leaves out any atom that is added or taken out, with its bonds.", "film's_making": "The film is modelled by 8 cubic, periodic and stoichiometric cells of 180 atoms, with no surface and no hydrogen of their own. A learned potential cooled each from a melt, at 10 K/ps from 1,900 to 700 K, at no pressure. r²SCAN relaxed the cells to zero pressure, though a cube keeps a shear stress of about 1 GPa, and aged them: it put a vacancy (neutral, and +2) or a proton at each O, or a hydride beside each metal atom, relaxed, undid that and relaxed again, and kept any form that was over 0.04 eV lower with no O–O or metal–metal bond. A wider search can still find lower ones. A sputtered or ALD film isn't made so, and its structure may differ.", "known_errors": "At 30 sites of ten such defects in three compositions, r²SCAN's search was repeated with up to twice the starts and other random shakes. Of their 55 forms, 51 kept their energy within 0.05 eV. The other four differed by 0.3 to 0.5 eV (20 to 35% of r²SCAN's mean gap), two each way, so a search can miss a lower form. In cells four times as large, relaxed again in r²SCAN at the lower cutoff and with no new search, 55 formation energies moved by 0.13 eV, and 39 levels by 0.12 (root mean squares; both about 9% of that gap). Those of charged added O, of two holes and of two trapped electrons moved by up to 0.5. One lone hole spread further there. At the same structures, 16 r²SCAN levels differed in VASP by 0.04 eV, and 47 formation energies by 0.08 (root mean squares; 3 and 6% of that gap). From each method's conduction edge, 27 two-electron levels of added O, and of N, F or Cl in an O's place, lay on average 0.60 eV higher in r²SCAN than in the RPA with G₀W₀'s edge, and 0.42 higher in HSE06 (20 and 14% of G₀W₀'s gap). DD-PBE0's and HISS's differed from the RPA's by 2 and 4% of it (root mean squares).", "lab_check": "No energy or level of this defect in an amorphous film was compared with a measurement, so those and their trends with composition are unchecked. We found no sound measured energy of a peroxide of In, Ga or Zn. In crystals, the enthalpies of making Li₂O₂, SrO₂ and BaO₂ from their metals' oxides and O₂ were compared with measured ones, at 298 K and with r²SCAN's harmonic modes. HSE06's were too high by 0.29 eV for each added O (a root mean square; 49% of their size), which misses our bar of 0.2 eV, DD-PBE0's by 49%, HISS's by 41% and r²SCAN's by 27%. HSE06's changes between metals were off by 17% of the measured changes, within our bar of 50%. In crystalline β-Ga₂O₃ a spin resonance is put down to a hole that traps itself on one O, though that is disputed. r²SCAN's search found none there, which is a miss. HSE06's direct relaxation was added after that, and so doesn't count, but traps one, with its level 0.14 eV (3% of the gap) over the valence edge. HSE06's gap of amorphous InGaZnO₄ is 21% under measured ones, and DD-PBE0's and HISS's are 8 to 9% over.", "cell": {"atoms": "Ga72 O108", "side_Å": 12.8, "film's_density_g/cm³": 5.26}, "site": "cell 7, site 148, an O that was chosen for having the largest share of its cell's highest filled level in r²SCAN", "that_O_in_the_perfect_film": {"its_metals_(and_how_many_O_each_has)": "Ga at 1.87 Å (4 O), Ga at 1.98 Å (5 O), Ga at 2.07 Å (6 O)", "Bader_charge_e": -1.31, "electron's_potential_energy_over_the_mean_at_O_eV": 0.95, "atoms_within_3.5_Å_of_it_xyz": "O 0.00 0.00 0.00; Ga 0.18 -1.82 0.38; Ga 1.74 0.85 -0.42; Ga -0.74 0.62 -1.83; O 0.86 1.67 -1.84; O -0.24 -1.14 -2.40; O 2.42 -0.82 -1.01; O 2.25 1.25 1.33; O 0.60 -1.88 2.19; O -2.47 -0.35 -1.65; O -1.26 -2.78 -0.20; Ga 1.52 -1.51 -2.50; O -1.74 2.28 -1.66; Ga -1.87 -2.12 -1.88; O -3.03 -0.42 1.57; O 1.41 -3.15 -0.36"}, "cell's_gap_eV": {"r²SCAN": 2.29, "HSE06": 3.44, "DD-PBE0": 4.74, "HISS": 4.49, "HSE06, relaxed": 3.46}, "calculated_static_permittivity_in_the_correction": 11.1, "charges": [{"charge": "+2", "starting_structures": "50, of which 5 shared their charge with a band, or had no bond to hold it", "it_is": "a peroxide ion", "bonds": ["O–O at 1.476 Å"], "its_anions": [{"atom": "O", "its_metals_(and_how_many_O_each_has)": "Ga at 1.89 Å (4 O), Ga at 1.95 Å (5 O)", "Bader_charge_e": -0.73}, {"atom": "O", "its_metals_(and_how_many_O_each_has)": "Ga at 1.91 Å (4 O)", "Bader_charge_e": -0.64}], "from_the_chosen_site_Å": 0.42, "film's_change": {"furthest_move": "O by 1.77 Å", "move_over_0.5_Å": "5 O and 2 Ga", "bonds_broken": "5 Ga–O", "bonds_made": "2 Ga–O"}, "atoms_within_3.5_Å_xyz": "O 0.10 0.52 -0.51; O -0.10 -0.52 0.51; Ga 1.99 0.66 -0.52; Ga -1.03 0.19 -2.06; Ga 0.11 -2.41 0.34; O -0.32 -1.55 -2.23; O 2.32 -1.12 -1.04; O 2.38 1.06 1.21; O -2.60 -0.80 -1.71; O -1.77 1.93 -1.90; O 0.46 -2.45 2.16; Ga 1.45 -1.84 -2.52; O 0.85 3.27 -0.69; Ga 1.45 2.18 2.32", "its_own_atoms'_wavenumbers_cm⁻¹": [868, 597, 442, 354, 286, 184], "formation_energy_eV": {"r²SCAN": 3.96, "HSE06": 4.39, "DD-PBE0": 5.48, "HISS": 5.27, "HSE06, relaxed": 4.43}, "of_which_the_images'_correction_in_r²SCAN_eV": 0.51}, {"charge": "+1", "starting_structures": "11", "atoms_with_at_least_0.1_of_the_hole's_spin": [{"atom": "O", "its_metals_(and_how_many_O_each_has)": "Ga at 1.89 Å (4 O), Ga at 2.11 Å (5 O)", "Bader_charge_e": -0.88, "spin": 0.69}, {"atom": "O", "its_metals_(and_how_many_O_each_has)": "Ga at 1.83 Å (4 O), Ga at 1.93 Å (5 O), Ga at 2.02 Å (5 O)", "Bader_charge_e": -1.2, "spin": 0.26, "from_the_first_Å": 2.28}], "from_the_chosen_site_Å": 0.3, "film's_change": {"furthest_move": "O by 0.37 Å", "bonds_made": "1 Ga–O"}, "atoms_within_3.5_Å_xyz": "O 0.00 0.00 0.00; Ga 0.11 -1.84 0.43; Ga 1.73 1.09 -0.52; O -0.25 -0.81 -2.12; Ga -0.92 0.99 -2.09; O 2.42 -0.56 -1.09; O 0.70 1.90 -1.81; O 2.09 1.48 1.26; O 0.48 -1.74 2.22; O -1.34 -2.66 -0.27; O -2.54 -0.05 -1.74; Ga 1.49 -1.22 -2.55; Ga -1.97 -1.84 -1.86; O 1.38 -2.94 -0.40; O -3.10 -0.16 1.46", "formation_energy_eV": {"r²SCAN": 2.04, "HSE06": 2.41, "DD-PBE0": 2.94, "HISS": 2.86, "HSE06, relaxed": 2.43}, "of_which_the_images'_correction_in_r²SCAN_eV": 0.14, "the_hole_as_it_relaxed_in_HSE06_directly,_with_that_method's_lengths_and_spins": {"atoms_with_at_least_0.1_of_the_hole's_spin": [{"atom": "O", "its_metals_(and_how_many_O_each_has)": "Ga at 1.90 Å (4 O), Ga at 2.12 Å (5 O)", "spin": 0.76}, {"atom": "O", "its_metals_(and_how_many_O_each_has)": "Ga at 1.82 Å (4 O), Ga at 1.91 Å (5 O), Ga at 2.01 Å (5 O)", "spin": 0.2, "from_the_first_Å": 2.3}], "from_the_chosen_site_Å": 0.34, "from_the_other_charges'_forms_Å": {"+2": 0.7}, "film's_change": {"furthest_move": "O by 0.39 Å", "bonds_broken": "1 Ga–O", "bonds_made": "1 Ga–O"}, "formation_energy_eV": {"HSE06, relaxed": 2.43}}}], "between_the_charges'_forms_in_r²SCAN_Å": {"+2 and +1": 0.7}, "levels_from_the_conduction_edge_eV": {"(+2/0)": {"r²SCAN": -1.98, "HSE06": -2.2, "DD-PBE0": -2.74, "HISS": -2.64, "HSE06, relaxed": -2.21}, "(+2/+1)": {"r²SCAN": -1.93, "HSE06": -1.98, "DD-PBE0": -2.54, "HISS": -2.41, "HSE06, relaxed": -2.0}, "(+1/0)": {"r²SCAN": -2.04, "HSE06": -2.41, "DD-PBE0": -2.94, "HISS": -2.86, "HSE06, relaxed": -2.43}}, "those_levels_over_the_valence_edge_eV": {"(+2/0)": {"r²SCAN": 0.31, "HSE06": 1.24, "DD-PBE0": 2.0, "HISS": 1.85, "HSE06, relaxed": 1.24}, "(+2/+1)": {"r²SCAN": 0.36, "HSE06": 1.46, "DD-PBE0": 2.2, "HISS": 2.08, "HSE06, relaxed": 1.46}, "(+1/0)": {"r²SCAN": 0.25, "HSE06": 1.03, "DD-PBE0": 1.8, "HISS": 1.63, "HSE06, relaxed": 1.03}}, "correlation_energy_U,_the_second_electron's_level_less_the_first's_eV": {"r²SCAN": -0.11, "HSE06": -0.43, "DD-PBE0": -0.4, "HISS": -0.45, "HSE06, relaxed": -0.43}, "note_on_the_runs": "A run of rough relaxations has up to four, with the time of all and the steps of the longest.", "run_times": ["rough r²SCAN relaxations of a search, in our DFT code, 32 runs (180 atoms): 146 to 2,946 s each on 4 vCPUs (AMD EPYC, Intel Xeon).", "relaxations with a learned potential, and not DFT (180 atoms): 6 s on one shared H100.", "r²SCAN relaxation and single point, in our DFT code, 2 runs (180 atoms): 298 to 434 s each on 8 vCPUs (Intel Xeon).", "single points in HSE06, DD-PBE0, HISS, with the search for lower states, in our DFT code, 2 runs (180 atoms): 40 to 96 s each on one H100.", "HSE06 relaxation and single point, in our DFT code, 3 runs (180 atoms): 22 to 49 s each on one H100.", "r²SCAN force constants by finite differences, in our DFT code, 2 runs (180 atoms): 386 to 714 s each on 8 vCPUs (Intel Xeon).", "r²SCAN relaxation and single point, in our DFT code (180 atoms): 14 s on one H200.", "rough r²SCAN relaxations of a search, in our DFT code (180 atoms): 12 s on one H200.", "single points in HSE06, DD-PBE0, HISS, with the search for lower states, in our DFT code (180 atoms): 50 s on one H200.", "HSE06 relaxation and single point, in our DFT code (180 atoms): 19 s on one H200.", "single points in r²SCAN, HSE06, DD-PBE0, HISS, with the search for lower states, in our DFT code (180 atoms): 116 s on one H200.", "single points in HSE06, with the search for lower states, in our DFT code (180 atoms): 36 s on one H200."]}